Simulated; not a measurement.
{"fragment": "PF3", "formula": "PF3", "covered_by": "I*, 4 in the cell, or 2.5 a nm²", "face": "Ru(0001)", "about": "Part of a network of reactions for the thermal atomic layer deposition of Ru on itself. The slab was cut from the crystal at rev-vdW-DF2's lattice (a = 2.711, c = 4.276 Å), and is 6.4 Å thick, with its lowest 50% of atoms held. In rev-vdW-DF2's tests of this slab with Cl, CO and an adatom, a finer k-mesh than the energies' moved an energy of adsorption by up to 0.01 eV (0.5%), a wider cell (where the site was the same) by 0.01 eV (0.6%), and more held layers by 0.07 eV (3.3%), where the percentages are of those energies' mean size.", "method": "Plane-wave PAW DFT in our DFT code. rev-vdW-DF2 made the structures and vibrations, from starts that learned potentials proposed, and r²SCAN+rVV10, optB88-vdW and RPBE are single points on those structures. optB88-vdW is close kin to rev-vdW-DF2, so their agreement shows little. RPBE has no dispersion, so it binds large fragments too weakly, to the slab and to each other. A star marks what is adsorbed. Energies are electronic, with no zero-point energy unless they say so. PET-MAD ran with D3 dispersion. The slab is Ru100, with its lowest 50 atoms held, in a cell of 1.59 nm² by 22.5 Å, with a dipole correction. Its k-mesh is 2×2 shifted for structures and 3×3 shifted for energies, which are extrapolated from a Gaussian smearing of 0.2 eV. Each energy had a search for lower electronic states. rev-vdW-DF2's also tested for a magnet, and the other methods have spin only where it found one. In a bond or a structure the slab's atoms are marked (s) and the layer's (l), and z is from the slab's highest atom under the layer alone. Atoms count as bonded within 1.22 times the sum of their covalent radii plus 0.1 Å, and hollows of different stacking aren't told apart. Wavenumbers are with the slab held still, so by the reduced mass the stretch of a bond to one of its atoms is too low, by up to about half where that atom is much the lighter. The layer is held still too, so the stretch of a heavy atom's bond to one of its light atoms can be several times too low. The layer's copies are spectators, and whatever the equation names is added to them. Every structure has that same count, which stay whole on the slab but are arranged anew, and its energy is taken against the layer alone, as its own search arranged it, which needn't be the lowest way. What is added can squeeze the spectators into the rest of a small cell, which can cost more than on a wide face at this coverage. Only a metal atom that is added, bare or in a complex, may bond to spectators, and not if one of its ligands is their like. Any other bond to one counts as another species, and so as another step. Whether such a layer would form, or last at a process's temperature, isn't tested here.", "the_layer_alone_in_rev-vdW-DF2": {"copies_by_their_bonds": {"I to 3 Ru": 4}}, "known_errors": ["Against 9 binding energies of H, O and small molecules on Ru, Rh and Ir, derived from measurements, the mean absolute error was 0.33 eV (29% of the mean size) in rev-vdW-DF2, 0.49 (43%) in r²SCAN+rVV10, 0.33 (29%) in optB88-vdW and 0.29 (25%) in RPBE. In rev-vdW-DF2, all of them were too strong. RPBE's error is mostly that of NH₃ and two alkanes, which it binds too weakly or not at all. In rev-vdW-DF2, 7 differences between them of over 0.2 eV (0.61 on average) were 25% off, and 100% had the right sign. So rev-vdW-DF2 missed our pass mark (0.2 eV and 25%, with differences under 50% off and 85% right in sign). Trends between faces are barely tested. No measured case had a halogen, a precursor or a large ligand, or was on Mo or a compound.", "That check is of clean faces. Among spectators only two values were checked, water's binding among O on Ru and CO's barrier to burning among O on Rh (with 0.44 of a layer, against the measured 0.5), and the mean absolute error was 0.18 eV (20% of the mean size) in rev-vdW-DF2, 0.33 (37%) in r²SCAN+rVV10, 0.18 (21%) in optB88-vdW and 0.27 (30%) in RPBE. These are too few for a pass.", "A lower arrangement may exist. A fragment that is no step's reactant has seldom had such a start.", "Of 161 random states and tops on covered faces, a search twice as long from another seed found one lower by over 0.1 eV for 29 (18%), by 1.12 eV at most, and only a higher one for 25. It found one for 1 of the 2 that had none.", "In 14 random cases with no spin in the narrower cells, VASP's r²SCAN+rVV10 gave the saddles' heights over their two ends within 0.008 eV of this program's on average (1.0% of their mean size), and 0.04 eV at worst."], "search": "The learned potential PET-MAD relaxed 56 starts, and then 32 changes to the lowest. Some were set aside, as it broke up (7 starts). Another learned potential relaxed the lowest again. DFT relaxed 4 of the proposed structures.", "reaction": "PF3(g) → PF3*", "its_energy_eV": {"covered": {"rev-vdW-DF2": -1.87, "r²SCAN+rVV10": -2.3, "optB88-vdW": -1.88, "RPBE": -1.2, "range": "1.10 eV, 61% of their mean size (0.43 eV without RPBE)", "signs": "agree"}, "clean": {"rev-vdW-DF2": -1.81, "r²SCAN+rVV10": -2.24, "optB88-vdW": -1.8, "RPBE": -1.21}}, "rise_from_the_clean_face_eV": {"rev-vdW-DF2": -0.06, "r²SCAN+rVV10": -0.06, "optB88-vdW": -0.08, "RPBE": 0.01, "range": "0.09 eV, of values near zero (0.02 eV without RPBE)", "signs": "too near zero to tell"}, "in_rev-vdW-DF2": {"bonded": "P to 1 Ru", "bonded_on_the_clean_face": "P to 1 Ru", "bonds_to_the_slab_Å": {"P2–Ru(s)": [2.19]}, "own_bonds_Å": {"F1–P2": 1.59, "P2–F3": 1.59, "P2–F4": 1.6}, "bader_charge_e": -0.13, "bader_charges_e": {"F1": -0.81, "P2": 2.29, "F3": -0.81, "F4": -0.81}, "work_function_eV": {"the_layer_alone": 4.56, "with_it": 4.71}, "wavenumbers_cm-1": "31 39 44 188 189 204 347 348 487 769 778 790", "to_the_nearest_spectators_Å": ["P2–I(l) 4.23", "F4–I(l) 4.40", "F3–I(l) 4.45"], "structure_Å": "F1 0.00 0.00 3.09; P2 -0.59 1.24 2.29; F3 -1.95 1.35 3.11; F4 0.19 2.36 3.10; Ru(s) -0.62 1.28 0.10; I(l) -1.98 5.23 2.21; I(l) 3.43 5.21 2.21; I(l) -6.04 2.85 2.22"}, "notes": ["Some of the clean face's values are from a cell of another width."], "run_times": ["a search for a fragment's layers with the learned potential PET-MAD (116 atoms): 1,443 s on 16 vCPUs (AMD EPYC).", "anneals by molecular dynamics, and relaxations with a learned potential, and not DFT (104 atoms): 65 s on one shared H100.", "relaxations with a learned potential, and not DFT, 2 runs (104 to 108 atoms): 1 to 2 s each on one shared H100.", "rev-vdW-DF2 relaxation of a slab in our DFT code, 9 runs (104 to 108 atoms): 79 to 518 s each on 16 vCPUs (AMD EPYC, Intel Xeon).", "rev-vdW-DF2 single point on a slab in our DFT code, with a search for lower electronic states, 5 runs (104 to 108 atoms): 135 to 1,098 s each on 16 vCPUs (AMD EPYC, Intel Xeon).", "a search for a fragment's poses with the learned potential PET-MAD (104 atoms): 638 s on 16 vCPUs (AMD EPYC).", "a search for a fragment's poses among spectators with the learned potential PET-MAD (108 atoms): 337 s on 16 vCPUs (AMD EPYC).", "r²SCAN+rVV10 single point on a slab in our DFT code, with a search for lower electronic states, 3 runs (104 to 108 atoms): 285 to 888 s each on 16 vCPUs (AMD EPYC, Intel Xeon).", "optB88-vdW single point on a slab in our DFT code, with a search for lower electronic states, 3 runs (104 to 108 atoms): 137 to 288 s each on 16 vCPUs (AMD EPYC, Intel Xeon).", "RPBE single point on a slab in our DFT code, with a search for lower electronic states, 3 runs (104 to 108 atoms): 94 to 253 s each on 16 vCPUs (AMD EPYC, Intel Xeon).", "rev-vdW-DF2 force constants of an adsorbate by finite differences in our DFT code (108 atoms): 2,862 s on 16 vCPUs (Intel Xeon)."]}